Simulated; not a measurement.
{"formula": "Sr6SnO8", "space_group": "Fm-3m", "property": "relaxed structure and formation energy", "method": {"name": "r²SCAN", "program": "dft", "known_error": "On oxides and halides in our tests, it missed measured formation enthalpies by 0.07 eV per atom and volumes by 1% on average. Its competing phases and elements may have used one too. Put on one zero, their energies agreed within 0.13 meV per atom in nine of ten, but about one magnetic run in fifty ended in another state."}, "notes": ["A learned potential took the relaxation's first steps, and DFT finished it. No distortion of lower symmetry was looked for, except any that an order of spins or orbitals brings, so the crystal may be unstable against one.", "The values with spin–orbit coupling rest on a further run, with no atom moved. All the others leave it out.", "The hull is built from a list of measured and predicted phases of these elements, in the same method. Most of those were relaxed by a learned potential and then loosely by DFT, which in a few left the potential's cell as it was.", "A label such as O1 counts that element's sites, in the structure's order.", "The formation energy is relative to fcc Sr (ferromagnetic in r²SCAN, unlike the real metal; the moments lower that metal by about 8 meV per Sr atom), grey Sn and O₂ molecules.", "Our list of phases has no other structure of this formula, so none was compared.", "The gap in r²SCAN is typically 20 to 30% too narrow, by our tests."], "structure": {"cell": {"a": 10.135}, "sites": [["Sr", "24d", 0, 0.25, 0.25], ["Sn", "4a", 0, 0, 0], ["O", "8c", 0.25, 0.25, 0.25], ["O", "24e", 0.2105, 0, 0]], "relaxed_in": "r²SCAN", "before_relaxation": {"source": "a calculated one, made by putting other elements into a structure from the Materials Project or the Crystallography Open Database and relaxing it with the learned potential PET-OMat", "space_group": "Fm-3m", "cell": {"a": 10.23}, "sites": [["Sr", "24d", 0, 0.25, 0.25], ["Sn", "4a", 0, 0, 0], ["O", "8c", 0.25, 0.25, 0.25], ["O", "24e", 0.212, 0, 0]]}}, "values": {"formation_energy_eV_per_atom": -2.789, "energy_above_hull_meV_per_atom": 31, "cohesive_energy_eV_per_atom": 5.24, "band_gap_eV": 2.91, "gap_is_direct": false, "least_direct_gap_eV": 3.02, "density_g_per_cm3": 4.93, "volume_Å3_per_atom": 17.35, "magnetic_order": "none", "formation_energy_with_spin_orbit_eV_per_atom": -2.788, "band_gap_with_spin_orbit_eV": 2.9, "least_direct_gap_with_spin_orbit_eV": 3.0, "dimensions_of_bonding": 3, "is_polar": false, "nearest_neighbours_Å": {"Sn–O": 2.13, "Sr–O": 2.53}, "neighbours": {"Sr": "6 O (2 at 2.53 and 4 at 2.57 Å) [SrO₆ octahedron, angles 72 to 108°]", "Sn": "6 O at 2.13 Å [SnO₆ octahedron]", "O1": "6 Sr at 2.53 Å", "O2": "1 Sn at 2.13 Å and 4 Sr at 2.57 Å"}, "shortest_distances_of_other_pairs_Å": {"Sr–Sr": 3.58, "Sr–Sn": 3.58}, "lowest_mixture_of_other_formulas": [{"formula": "SrO", "space_group": "Fm-3m", "share_of_atoms": 0.533, "formation_energy_eV_per_atom": -2.976, "structure_is_from": "the Materials Project"}, {"formula": "Sr2SnO4", "space_group": "P4_2/ncm", "share_of_atoms": 0.467, "formation_energy_eV_per_atom": -2.642, "structure_is_from": "the Materials Project"}], "energy_above_that_mixture_meV_per_atom": 31}, "notes_on_the_results": {"notes": ["Through its 6 O, Sr shares edges with 8 Sr and 2 Sn, and corners with 6 Sr (Sr–O–Sr 162 to 180°). Through its 6 O, Sn shares edges with 12 Sr.", "No moments survive from a start with parallel spins.", "The band gap is indirect, from X to Γ. The least direct gap lies at Γ."]}, "run_times": {"relaxation_and_ground_state": ["The learned potential PET-MAD, first guess at the structure, which DFT may not use (15 atoms): 11 s on 4 vCPUs (AMD EPYC).", "r²SCAN single point, 3 runs (15 atoms): from 6 s (3×3×3 k-mesh) to 10 s (4×4×4 k-mesh, spin-polarised) on 4 vCPUs (AMD EPYC), summing to 23 s.", "r²SCAN relaxation (15 atoms, 4×4×4 k-mesh, 5 steps): 10 s on 4 vCPUs (AMD EPYC).", "r²SCAN single point with band energies, 2 runs (15 atoms, 4×4×4 k-mesh): 8 s (bands at 5 k-points) and 10 s (bands at 20 k-points) on 4 vCPUs (AMD EPYC).", "r²SCAN+SOC single point with band energies (15 atoms, 3×3×3 k-mesh, bands at 8 k-points): 8 s on 16 vCPUs (AMD EPYC).", "Together these used 6.3 vCPU-minutes."]}}